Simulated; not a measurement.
{"formula": "Zn3TeSe2", "space_group": "Cc", "property": "point defect", "of": {"defect": "Se on Zn's site", "site": ["Zn", "4a", 0.0264, 0.4066, 0.0202]}, "method": {"name": "r²SCAN+rVV10 supercell at one k-point, searched from several starting structures in PBEsol, corrected for its size, and set against HSE06's band edges", "program": "VASP 6.6.1, with our DFT code for the band edges and the permittivity, and pydefect 0.10.1 for the correction", "known_error": "This sort of defect wasn't checked systematically, but donors' levels deeper than 0.1 eV were 0.4 eV from measured ones on average, and anion vacancies' 0.6 eV; formation energies were 0.5 eV off for Schottky and Frenkel pairs, nearly all in halides, and a like calculation of neutral oxygen vacancies was 0.8 eV off."}, "notes": ["The remaining notes are on the crystal's structure and ground state.", "The gap in r²SCAN+rVV10 is typically 20 to 30% too narrow, by our tests.", "With spin–orbit coupling a gap in r²SCAN+rVV10 is usually too narrow, so it needn't be nearer the real one than the gap without."], "caution": "Some of these results are doubtful; see the notes after them.", "values": {"host_band_gap_eV": 2.27, "stable_charges": [2, 1, 0, -1, -2], "transition_levels": [{"charges": "+2/+1", "above_valence_band_eV": 0.09, "below_conduction_band_eV": 2.18}, {"charges": "+1/0", "above_valence_band_eV": 0.6, "below_conduction_band_eV": 1.67}, {"charges": "0/-1", "above_valence_band_eV": 1.47, "below_conduction_band_eV": 0.81}, {"charges": "-1/-2", "above_valence_band_eV": 1.61, "below_conduction_band_eV": 0.66}], "formation_energy_with_fermi_level_at_valence_band_top_eV": {"+2": 2.03, "+1": 2.12, "0": 2.72, "-1": 4.19, "-2": 5.79}, "formation_energy_with_fermi_level_in_mid_gap_eV": 2.72, "growth_for_these_energies": {"favours_the_defect": "most", "chemical_potentials_from_elements_at_0_K_eV": {"Se": -0.59, "Zn": -1.07}, "in_equilibrium_with": ["the phases into which the crystal would decompose, in its place", "elemental Te", "solid ZnSe from the Materials Project", "solid ZnTe from the Materials Project"]}, "opposite_growth": {"chemical_potentials_from_elements_at_0_K_eV": {"Se": -1.66, "Zn": 0.0}, "in_equilibrium_with": ["the phases into which the crystal would decompose, in its place", "elemental Zn", "solid ZnSe from the Materials Project"], "adds_to_formation_energy_eV": 2.13}, "unpaired_electrons": {"+2": 0, "+1": 1, "0": 0, "-1": 1, "-2": 0}, "capture_of_a_carrier": {"charge_before": -1, "captures": "hole", "zero_phonon_line_eV": 1.47, "relaxation_energy_eV": 0.78, "mean_phonon_energy_meV": null, "huang_rhys_factor": null, "classical_barrier_to_nonradiative_capture_eV": null, "emission_peak_if_radiative_eV": 0.69, "emission_width_at_300_K_eV": 0.47}}, "structure": {"cell": {"a": 7.088, "b": 12.278, "c": 7.086, "beta": 109.43}, "sites": [["Zn", "4a", 0, 0.0824, 0], ["Zn", "4a", 0.0215, 0.2409, 0.5016], ["Zn", "4a", 0.0264, 0.4066, 0.0202], ["Te", "4a", 0.3911, 0.0853, 0.1315], ["Se", "4a", 0.39, 0.2541, 0.6326], ["Se", "4a", 0.3912, 0.4172, 0.1319]], "relaxed_in": "r²SCAN+rVV10", "starting_structure": "a calculated one from the Alexandria database"}, "ground_state": {"method": "r²SCAN+rVV10", "program": "our DFT code", "energy_above_hull_meV_per_atom": 14, "magnetic_order": "none"}, "notes_on_the_results": {"notes": ["Charges from +4 to −2 were calculated, in a supercell of 48 atoms whose images lie 10.8 Å apart. There, at one mean-value k-point, away from Γ, VASP relaxed 31 defect structures with PBEsol, and then, with r²SCAN+rVV10, the best at each charge that the defect held. A relaxation stops, often at its first step in the second functional, once it is predicted to gain under 4 meV more in the first or 8 meV in the second, and that gain is counted. One that runs out of steps may have up to 50 meV left. The size correction (after Kumagai and Oba) uses a static permittivity of 9.8. Of three sites it is on the one that is lowest at a charge of +4, by 0.33 and 0.40 eV in PBEsol. Its other charges were started only there, and on another site its levels may differ.", "Aligned by the mean electrostatic potential, HSE06's valence-band top lies 0.29 eV below r²SCAN+rVV10's, and its conduction-band bottom 0.25 eV above r²SCAN+rVV10's, whose gap is 1.73 eV with the supercell's settings. These values leave out spin–orbit coupling, which narrows the ground state's gap by 0.16 eV. Unless it is said below, a deep level stays put while those edges move, so its depth changes by that edge's shift.", "At a charge of +2, it has 2 Se at 2.63 to 2.67 Å and 2 Te at 2.73 Å, where Zn had 2 Se at 2.44 Å and 2 Te at 2.61 Å. At a charge of +1, with one unpaired electron and 83% of the atoms' spin on one Te and one Se, it has 2 Se at 2.59 Å and 2 Te at 2.68 to 3.17 Å, where Zn had 2 Se at 2.44 Å and 2 Te at 2.61 Å, and lies 0.6 Å off the site. At a charge of 0, it has 1 Se at 2.61 Å and 2 Te at 2.67 Å, where Zn had 2 Se at 2.44 Å and 2 Te at 2.61 Å (of which 1 Se is now 3.38 Å away), and lies 1.0 Å off the site. At a charge of −1, with one unpaired electron and 70% of the atoms' spin on one Se and one Te, it has 2 Se at 2.40 to 2.91 Å, 1 Zn at 2.51 Å and 1 Te at 3.10 Å, where Zn had 2 Se at 2.44 Å and 2 Te at 2.61 Å (of which 1 Te is now 3.55 Å away), and lies 1.3 Å off the site, and one Se atom has moved 1.0 Å away from the defect's site. At a charge of −2, it has 2 Se at 2.39 to 2.89 Å and 1 Zn at 2.40 Å, where Zn had 2 Se at 2.44 Å and 2 Te at 2.61 Å (of which 2 Te are now 3.44 to 3.58 Å away), and lies 1.5 Å off the site, and one Se atom has moved 1.1 Å away from the defect's site.", "These energies put the crystal 14 meV per atom above its competing phases of other formulas, which is within the functional's error, so it is taken as level with them, which narrows the chemical potentials' range or fixes them.", "At a charge of −1 the defect can capture a hole from the valence-band top, which frees 1.47 eV. The atoms then rearrange, by 17.0 amu^½ Å in mass-weighted distance, and give 0.78 eV to phonons, so the emission peaks at 0.69 eV. Of that relaxation, 0.06 eV is the correction for the cell's size, mostly for the ions' polarisation beyond it. The motion and its forces are only those within the cell. An atom moves by 1.5 Å or more, so that distance is too long if a like site lies nearer. By the forces that set off that motion, the phonons' mean energy is 9 meV, and so the Huang–Rhys factor is 86. That makes the band 0.20 eV wide at half its height in the cold, and 0.47 eV at 300 K. The two states' parabolas cross 0.15 eV up, which is the classical barrier to capture without light. Any error in HSE06's gap passes into these energies. One pair of parabolas doesn't describe so long a move, so the phonons' energy, the Huang–Rhys factor and the barrier can't be trusted. In our tests in GaN, this method's emission peaks were 0.15 to 0.9 eV too low.", "That near the valence-band top, and at so high a charge, (+2/+1) may not lie in the gap at all, given the error of the correction for the cell's size.", "The level (+2/+1) lies inside r²SCAN's own valence band, and would leave the gap if it moved with that edge to HSE06's. The charge −1 is stable by only 0.07 eV, which is within this method's error, so it may not be stable at all. Only the nearest neighbours are listed, so longer bonds may be left out."]}, "run_times": {"this_property": ["Our DFT code, r²SCAN single point (12 atoms, 36 k-points): 19 s on 4 vCPUs (Intel Xeon Platinum 8259CL).", "Our DFT code, r²SCAN single point (12 atoms, 135 k-points): 13 s on 16 vCPUs (Intel Xeon).", "Our DFT code, r²SCAN single point with band energies (12 atoms, 36 k-points, bands at 64 k-points): 9 s on 16 vCPUs (AMD EPYC).", "Our DFT code, r²SCAN single point with band energies, 2 runs (12 atoms): 10 s (36 k-points, bands at 5 k-points) and 36 s (4×4×4 k-mesh, bands at 4 k-points) on 4 vCPUs.", "Our DFT code, HSE06 single point (12 atoms, 36 k-points): 76 s on 16 vCPUs (AMD EPYC).", "Our DFT code, r²SCAN DFPT Γ-point phonons, permittivity and Born charges with their ground state (12 atoms, 60 k-points, 6×6×6 k-mesh for the density and further k-points of its own for the field's response): 10 s on one H100 GPU.", "pydefect, finite-size charge corrections, 30 runs: 2 to 3 s each on 4 vCPUs, summing to 77 s.", "Its runs, timed or not, include those on the perfect crystal, and any on an element, but not those behind its hull of competing phases."]}}